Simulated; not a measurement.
{"material": "amorphous SiO₂/largely crystalline HfO₂ with an oxide layer of 75% Ac and 25% Eu", "family": "dipole layers between amorphous silica and largely crystalline hafnia", "design": {"dopant": "Eu", "codopant": "Ac", "share": 75}, "added_cations_1e14_per_cm2": {"Ac": 5.44, "Eu": 1.81}, "method": "Learned potentials made this structure. NEP89 quenched the two films, and PET-MAD relaxed them, and then, with every mass set to 25 u, melted the middle of the stack at 5000 K, held it at 3200 K for 4.5 ps, cooled it to 1400 K in 9 ps and then to 100 K, and relaxed it. r²SCAN in VASP at 420 eV (PAW, Γ point, dipole correction) then relaxed it for up to 12 steps, towards 0.12 eV/Å. Atoms tagged 0 stayed where the potentials put them, and those tagged 2 moved as one body. A threshold shift is the vacuum step of a blank, which is the same stack with a layer of HfO₂, less this stack's. The learned potential is poor for open 4f shells, so it melted Y in place of Eu, and only the DFT relaxation tells the two apart. There Eu is trivalent, with its 4f electrons held in the core, so their levels are left out of the gap. Our DFT code has no PAW file of Eu, Gd or Yb with 4f in the core, so VASP calculated these cells. The undoped ones are our DFT code's.", "check_against_measurements": "This method missed its check: for six elements, differences between mean shifts were 0.32 V off, where 0.25 was allowed and predicting no change gives 0.44. That supports a large change's direction, and not its size. The other quantities are unchecked. No measured shift was compared for Ac. No measured shift was compared for Eu.", "limits": "There is no silicon channel, gate metal or fixed charge, and the layer was put at the interface by hand. The potentials have no explicit long-range electrostatics. PET-MAD's energies favour large dipoles more than r²SCAN's do, so it probably exaggerates differences between layers. The slab's free faces can set its gap. The melt's height is fixed by an assumed volume for each oxide, which the added thickness mostly repeats.", "note": "This is one small glass. Its step scatters from glass to glass by 0.6 to 1.2 V, depending on the layer, so only the mean of many is a prediction. A state's shares are of its weight inside VASP's PAW spheres, and another division would give other shares.", "zero_of_the_shifts": "The blank only adds HfO₂ to HfO₂, which should shift nothing, yet its vacuum step lies 0.26 ± 0.05 V from that of the stack with no layer, for an unknown cause. So the zero of these shifts is unsure by about that much, and those from the blank were mostly more negative than the measured ones.", "threshold_shift_of_all_cells_V": {"mean": -0.591, "standard_error": 0.068, "cells": 127, "mean_from_the_stack_with_no_layer": -0.326}, "r2SCAN": {"vacuum_step_hafnia_less_silica_eV": -0.965, "slab_gap_eV": 3.935, "highest_filled_state_shares": {"O": 0.88, "Si": 0.0, "Hf": 0.06, "Eu": 0.01, "Ac": 0.05}, "lowest_empty_state_shares": {"O": 0.14, "Si": 0.0, "Hf": 0.84, "Eu": 0.02, "Ac": 0.0}, "threshold_shift_V": 0.168, "largest_force_left_eV_per_angstrom": 0.066, "dopants": {"Ac": {"effective_coordination_number": 5.64, "oxygen_bond_angstrom": 2.557, "share_of_its_oxygens_on_Si": 0.5, "share_of_its_oxygens_on_Hf": 0.57}, "Eu": {"effective_coordination_number": 5.7, "oxygen_bond_angstrom": 2.382, "share_of_its_oxygens_on_Si": 0.14, "share_of_its_oxygens_on_Hf": 0.93}}, "Si_O_Si_bridges": 41, "oxygens_on_one_Si": 14, "O_O_bonds": 0}, "structure_from_the_learned_potentials": {"cell_angstrom": [10.5, 10.5, 30.0], "elements": "O Si O O Si O O O Si O O O Si Si O O Si O O Si Si Si O O O O O O O Si Si O O Si O Si Si O Si O O O O O O O Si O O Si O Si O Si O Si O O O Si O O O Si O O Si Si O O O O O O Hf O O Hf O Hf O Hf O O Hf O O O O O O Hf O O Hf Hf O O Hf O Hf O O O O O O Hf Hf Hf O Hf O Hf Hf O Hf O O O O Hf O O O Hf Hf O O Hf O O O Hf O O Hf O O O Hf O O O O Eu O O Ac O O Ac Ac O O O Ac Ac O O O Ac Eu O", "tags": "11101001111001111000000001101101110011010000100011111010011010010000101122212222121121212211212111112211211111222112112211221221122212111222122111111111111111111111", "positions_angstrom": [[9.651, 9.342, 10.507], [1.065, 9.941, 16.163], [5.983, 6.174, 9.259], [5.727, 4.44, 7.49], [4.436, 7.102, 12.003], [9.86, 3.636, 6.09], [4.069, 10.345, 7.828], [8.82, 6.086, 11.644], [2.329, 2.376, 16.118], [6.991, 3.928, 9.93], [6.097, 10.388, 12.226], [3.89, 1.062, 5.486], [5.192, 7.603, 6.274], [5.908, 1.266, 11.386], [0.568, 4.988, 10.218], [3.112, 5.825, 9.338], [1.504, 6.117, 9.489], [2.062, 2.992, 5.838], [9.553, 6.292, 6.248], [6.739, 4.906, 8.647], [4.602, 10.347, 6.283], [10.162, 10.208, 6.716], [0.714, 2.523, 8.026], [4.682, 3.587, 5.402], [3.867, 2.398, 7.744], [6.026, 6.678, 12.301], [2.332, 9.323, 15.35], [0.279, 1.008, 5.918], [8.885, 2.253, 9.248], [8.505, 8.658, 9.537], [3.622, 2.554, 6.125], [1.139, 7.396, 10.44], [2.261, 1.249, 12.459], [7.581, 7.103, 11.972], [6.201, 0.14, 6.451], [4.479, 6.776, 9.118], [0.597, 8.771, 11.085], [0.522, 1.5, 10.495], [4.22, 1.172, 8.77], [3.032, 1.329, 9.866], [7.399, 4.626, 5.514], [4.439, 8.884, 5.576], [8.222, 4.952, 7.961], [5.248, 6.187, 5.479], [5.534, 1.187, 9.75], [1.017, 6.368, 7.955], [5.783, 4.693, 5.897], [9.318, 7.638, 8.583], [10.11, 9.789, 15.478], [10.096, 5.023, 11.586], [1.806, 9.761, 10.74], [1.952, 0.844, 10.945], [1.106, 9.131, 17.616], [8.778, 4.847, 6.414], [4.889, 2.187, 12.242], [7.301, 9.563, 6.953], [8.658, 9.953, 6.175], [3.553, 1.891, 15.206], [3.549, 5.798, 12.43], [10.303, 7.266, 7.339], [7.47, 1.826, 11.44], [10.142, 0.188, 8.27], [4.367, 7.405, 7.644], [8.162, 2.959, 10.507], [7.586, 9.566, 8.556], [0.325, 8.695, 6.685], [10.347, 1.604, 9.037], [0.586, 2.57, 6.41], [9.265, 3.624, 11.481], [6.732, 8.081, 6.551], [7.512, 8.039, 10.645], [4.395, 7.667, 10.458], [8.82, 9.556, 22.584], [5.321, 6.833, 22.783], [1.822, 8.307, 24.169], [5.189, 7.154, 19.589], [3.563, 1.912, 24.593], [0.068, 0.471, 23.063], [5.314, 4.304, 22.586], [0.068, 5.72, 23.07], [7.145, 0.495, 20.91], [5.323, 8.306, 24.173], [0.055, 3.117, 19.988], [0.155, 5.667, 21.006], [7.069, 0.469, 23.07], [0.016, 0.152, 21.048], [7.067, 1.909, 24.598], [0.471, 8.222, 20.055], [0.071, 9.602, 24.536], [1.819, 6.833, 22.781], [4.946, 8.086, 15.139], [9.036, 4.426, 20.4], [1.818, 1.583, 22.777], [9.083, 0.702, 18.932], [8.815, 3.056, 24.174], [1.744, 9.952, 20.303], [7.165, 8.421, 20.514], [1.628, 6.223, 18.548], [6.129, 1.666, 19.494], [7.142, 5.61, 20.921], [1.815, 3.055, 24.17], [7.074, 9.603, 24.546], [10.184, 3.96, 17.503], [4.626, 3.004, 19.921], [3.57, 7.163, 24.593], [2.333, 3.178, 17.571], [3.377, 0.519, 20.997], [5.154, 8.979, 20.541], [10.378, 7.512, 18.12], [1.323, 4.957, 16.82], [0.067, 1.908, 24.594], [3.569, 5.72, 23.068], [8.82, 6.833, 22.782], [6.831, 7.646, 15.217], [10.463, 2.022, 18.172], [8.818, 1.586, 22.781], [1.822, 6.687, 20.485], [7.265, 9.793, 15.089], [3.573, 9.605, 24.544], [0.072, 7.16, 24.597], [5.298, 10.228, 19.089], [8.754, 9.816, 20.376], [5.326, 9.554, 22.588], [5.319, 1.582, 22.784], [8.743, 8.65, 18.502], [8.822, 8.307, 24.171], [7.068, 5.718, 23.071], [8.933, 5.952, 18.878], [3.095, 8.365, 20.271], [3.568, 0.469, 23.067], [7.058, 4.351, 24.547], [1.825, 9.554, 22.583], [1.602, 1.087, 19.154], [5.315, 3.057, 24.172], [6.137, 5.235, 18.387], [0.102, 6.562, 16.377], [7.196, 7.085, 18.962], [8.809, 4.306, 22.589], [7.073, 7.159, 24.598], [1.815, 4.304, 22.587], [5.376, 4.916, 20.202], [0.061, 4.351, 24.544], [3.564, 4.354, 24.544], [7.218, 5.763, 15.493], [6.536, 1.706, 17.6], [7.985, 0.07, 17.033], [3.683, 8.285, 12.825], [7.965, 7.918, 13.339], [3.937, 7.716, 17.228], [7.526, 3.225, 19.738], [0.608, 5.17, 12.82], [8.76, 10.162, 13.337], [1.726, 7.127, 13.948], [3.456, 5.479, 20.873], [0.315, 8.711, 12.668], [6.574, 7.926, 17.236], [2.997, 3.482, 13.005], [4.339, 10.315, 13.924], [2.8, 6.094, 15.96], [1.309, 1.087, 16.475], [9.1, 1.818, 16.6], [7.754, 3.961, 16.93], [2.378, 2.647, 20.467], [1.616, 3.576, 15.216]]}, "structure_after_r2SCAN": {"cell_angstrom": [10.5, 10.5, 30.0], "elements": "O Si O O Si O O O Si O O O Si Si O O Si O O Si Si Si O O O O O O O Si Si O O Si O Si Si O Si O O O O O O O Si O O Si O Si O Si O Si O O O Si O O O Si O O Si Si O O O O O O Hf O O Hf O Hf O Hf O O Hf O O O O O O Hf O O Hf Hf O O Hf O Hf O O O O O O Hf Hf Hf O Hf O Hf Hf O Hf O O O O Hf O O O Hf Hf O O Hf O O O Hf O O Hf O O O Hf O O O O Eu O O Ac O O Ac Ac O O O Ac Ac O O O Ac Eu O", "tags": "11101001111001111000000001101101110011010000100011111010011010010000101122212222121121212211212111112211211111222112112211221221122212111222122111111111111111111111", "positions_angstrom": [[9.644, 9.365, 10.467], [1.126, 9.998, 16.066], [5.975, 6.16, 9.256], [5.727, 4.44, 7.49], [4.467, 7.22, 11.965], [9.86, 3.636, 6.09], [4.069, 10.345, 7.828], [8.828, 6.064, 11.593], [2.356, 2.456, 16.005], [6.99, 3.927, 9.926], [6.169, 10.318, 12.061], [3.89, 1.062, 5.486], [5.192, 7.603, 6.274], [5.946, 1.226, 11.312], [0.561, 4.996, 10.182], [3.113, 5.838, 9.34], [1.506, 6.129, 9.49], [2.062, 2.992, 5.838], [9.553, 6.292, 6.248], [6.739, 4.906, 8.647], [4.602, 10.347, 6.283], [10.162, 10.208, 6.716], [0.714, 2.523, 8.026], [4.682, 3.587, 5.402], [3.867, 2.398, 7.744], [6.062, 6.829, 12.338], [2.374, 9.376, 15.239], [0.279, 1.008, 5.918], [8.885, 2.264, 9.209], [8.507, 8.66, 9.518], [3.622, 2.554, 6.125], [1.136, 7.41, 10.441], [2.282, 1.271, 12.438], [7.633, 7.123, 11.932], [6.201, 0.14, 6.451], [4.479, 6.776, 9.118], [0.62, 8.829, 11.016], [0.519, 1.514, 10.492], [4.22, 1.172, 8.77], [3.052, 1.378, 9.864], [7.399, 4.626, 5.514], [4.439, 8.884, 5.576], [8.222, 4.952, 7.961], [5.248, 6.187, 5.479], [5.565, 1.198, 9.686], [1.017, 6.368, 7.955], [5.783, 4.693, 5.897], [9.318, 7.638, 8.583], [10.119, 9.734, 15.537], [10.113, 5.016, 11.561], [1.811, 9.807, 10.589], [1.969, 0.873, 10.932], [1.287, 9.266, 17.569], [8.778, 4.847, 6.414], [4.952, 2.13, 12.209], [7.301, 9.563, 6.953], [8.658, 9.953, 6.175], [3.653, 2.047, 15.168], [3.6, 5.898, 12.357], [10.303, 7.266, 7.339], [7.506, 1.809, 11.396], [10.142, 0.188, 8.27], [4.367, 7.405, 7.644], [8.174, 2.964, 10.479], [7.586, 9.566, 8.556], [0.325, 8.695, 6.685], [10.347, 1.604, 9.037], [0.586, 2.57, 6.41], [9.281, 3.615, 11.454], [6.732, 8.081, 6.551], [7.519, 8.002, 10.581], [4.44, 7.728, 10.402], [8.909, 9.691, 22.204], [5.409, 6.968, 22.403], [1.91, 8.442, 23.789], [5.299, 7.317, 19.285], [3.651, 2.046, 24.212], [0.156, 0.606, 22.682], [5.402, 4.438, 22.206], [0.156, 5.854, 22.689], [7.181, 0.64, 20.594], [5.411, 8.441, 23.793], [0.069, 3.218, 19.665], [0.247, 5.758, 20.659], [7.157, 0.604, 22.69], [0.1, 0.248, 20.686], [7.155, 2.043, 24.218], [0.538, 8.285, 19.811], [0.159, 9.737, 24.156], [1.907, 6.967, 22.401], [4.936, 8.071, 14.97], [9.132, 4.564, 20.014], [1.906, 1.718, 22.397], [9.017, 0.879, 18.676], [8.903, 3.19, 23.794], [1.794, 10.034, 19.868], [7.215, 8.588, 20.218], [1.652, 6.286, 18.264], [6.237, 1.83, 19.143], [7.233, 5.764, 20.564], [1.904, 3.19, 23.79], [7.162, 9.737, 24.166], [10.109, 4.048, 17.251], [4.741, 3.15, 19.54], [3.659, 7.298, 24.212], [2.302, 3.291, 17.448], [3.494, 0.556, 20.592], [5.217, 9.171, 20.166], [10.434, 7.64, 17.862], [1.275, 5.042, 16.574], [0.156, 2.043, 24.214], [3.657, 5.854, 22.688], [8.908, 6.968, 22.402], [6.828, 7.678, 14.925], [10.399, 2.107, 17.849], [8.906, 1.721, 22.4], [1.906, 6.81, 20.161], [7.122, 9.904, 14.789], [3.661, 9.74, 24.164], [0.16, 7.295, 24.217], [5.516, 10.336, 18.666], [8.803, 9.96, 20.071], [5.414, 9.688, 22.208], [5.407, 1.717, 22.404], [8.845, 8.798, 18.284], [8.91, 8.441, 23.79], [7.156, 5.853, 22.691], [9.047, 6.144, 18.598], [3.179, 8.468, 19.836], [3.656, 0.604, 22.687], [7.147, 4.486, 24.167], [1.913, 9.689, 22.203], [1.584, 1.193, 18.817], [5.403, 3.192, 23.792], [6.196, 5.412, 18.05], [0.157, 6.686, 16.126], [7.292, 7.223, 18.698], [8.898, 4.44, 22.209], [7.161, 7.294, 24.218], [1.904, 4.439, 22.207], [5.476, 5.038, 19.854], [0.149, 4.486, 24.163], [3.652, 4.489, 24.164], [7.168, 5.792, 15.059], [6.536, 1.89, 17.248], [7.916, 0.05, 16.773], [3.699, 8.435, 12.7], [8.113, 7.97, 13.23], [3.979, 7.658, 17.049], [7.568, 3.394, 19.392], [0.633, 5.159, 12.78], [8.76, 10.284, 13.133], [1.765, 7.231, 13.802], [3.565, 5.619, 20.513], [0.358, 8.861, 12.596], [6.804, 8.002, 16.916], [3.07, 3.556, 12.992], [4.457, 10.394, 13.886], [2.823, 6.023, 15.736], [1.331, 1.158, 16.269], [9.117, 1.838, 16.276], [7.703, 4.016, 16.527], [2.428, 2.82, 20.007], [1.58, 3.582, 15.085]]}, "run_times": ["melt and quench of 2 cells with the learned potential PET-MAD, 64 runs (164 atoms): 3,180 to 7,196 s each on 4 vCPUs (AMD EPYC).", "r²SCAN relaxation in VASP, 128 runs (164 atoms): 1,221 to 12,076 s each on 16 vCPUs (AMD EPYC, Intel Xeon).", "HSE06 single point in VASP, 4 runs (164 atoms): 1,514 to 2,201 s each on 16 vCPUs (AMD EPYC)."]}